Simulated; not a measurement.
{"formula": "La3Te5", "space_group": "P6_3/mcm", "property": "optical response and colour of a metal", "method": {"name": "r²SCAN+rVV10", "program": "dft", "known_error": "In our tests on 21 metals, its reflectance near 633 nm missed the measured one by 4 percentage points in the median, but by 19 to 28 in copper, TiN and AuAl₂, and in an earlier test by 38 in VN."}, "notes": ["The spectrum is that of independent particles, without local fields or spin–orbit coupling. The free electrons' damping isn't calculated, but taken as 0.1 eV. The transitions between bands are smeared by 0.1 eV, and their lifetimes, which would smooth peaks and dips, are left out.", "A reflectance is a flat surface's at normal incidence, and the colour is that of its mirror reflection in daylight. They and ε are means over polarisations. The film is free-standing and has that mean ε, and the sunlight is AM1.5G. The sphere is far smaller than the wavelength, and a value for a range is a mean over photon energy.", "The lowest plasmon is taken as the first energy at which ε₁ rises through zero with an ε₂ under 2, or under 5 if that zero is sharp. The strongest peak of energy loss can lie far higher."], "values": {"unscreened_plasma_energy_of_free_electrons_eV": 2.86, "least_unscreened_plasma_energy_over_polarisations_eV": 0.22, "polarisation_of_plasmon_and_onset": "along c", "lowest_plasmon_eV": 1.32, "interband_onset_eV": 1.31, "width_of_clear_window_above_plasmon_eV": 0.0, "reflectance_percent": {"450 nm": 41, "550 nm": 37, "633 nm": 34, "650 nm": 33}, "permittivity_at_633_nm": {"ε1": 13, "ε2": 3.5}, "interband_ε2": {"0.5 eV": 0.04, "0.75 eV": 0.26, "1 eV": 0.3, "1.25 eV": 0.41, "1.5 eV": 1.2, "2 eV": 3.7, "3 eV": 14, "5 eV": 10}, "colour_CIELAB": {"L*": 67, "a*": -2, "b*": -5, "C*": 6}, "sunlight_absorbed_by_an_opaque_piece_percent": 62, "daylight_through_a_10_nm_film_percent": 45, "width_of_hyperbolic_range_eV": 0.95, "absorption_of_a_small_sphere_in_water_um2_per_um3": {"400 to 700 nm": 6.8, "700 to 1350 nm": 5.3}, "mean_interband_ε2_from_800_to_2500_nm": 0.43}, "structure": {"cell": {"a": 9.691, "c": 6.429}, "sites": [["La", "6g", 0.371, 0, 0.25], ["Te", "4d", "1/3", "2/3", 0], ["Te", "6g", 0.7264, 0, 0.25]], "relaxed_in": "r²SCAN+rVV10", "starting_structure": "a calculated one from the Alexandria database"}, "ground_state": {"method": "r²SCAN+rVV10", "program": "dft", "energy_above_hull_meV_per_atom": 38, "magnetic_order": "none"}, "notes_on_the_results": {"notes": ["The free electrons' plasma energy is 2.86 eV (0.2 across c and 4.9 along c). The plasmon is given for light polarised along c, where the crystal conducts best. With the transitions between bands, the lowest plasmon lies at 1.32 eV, where that polarisation's ε₁ rises through zero and ε₂, with the free electrons' part, is 2.2. With such a loss a zero counts only if its width is under a fifth of its energy, and this one's width is 0.16 eV, which depends on the assumed damping. By axis, the lowest plasmons are: none under 8 eV (a zero at 4.97 eV is too damped) across c and 1.32 eV along c.", "Up to 8 eV, the mean ε₂ of the transitions between bands has local peaks of 14 at 3.0 eV and 13 at 4.0 eV. For light polarised along c, the ε₂ of the transitions between bands first reaches 1 at 1.31 eV. It is over 1 at the plasmon, so no clear window, in which it would stay under 1, opens there.", "At 633 nm, depending on the polarisation, it reflects 35% across c and 32% along c, a contrast of 3 points.", "Between 0.5 and 5 eV, a small sphere of it in water absorbs with its most prominent peak at 1.21 eV, where its cross-section for each volume is 23 μm² per μm³ and ε is −3.6 + 1.9i for the polarisation that absorbs most. By 5 eV that cross-section has risen further, to 48. The sphere's plasmon needs ε₁ near −3.5 and a small ε₂.", "From 0.3 eV, the lowest energy that is looked at, to 1.25 eV the crystal is hyperbolic: ε₁ is negative for one polarisation and positive for another, and in both larger in size than ε₂. The loss matters least at 0.69 eV, where ε is 11 + 0.12i across c and −38 + 7.7i along c. Its upper end is set by the negative ε₁, and just beyond it ε is −1.9 + 1.9i along c.", "Its free electrons move almost only along one direction. Such a metal often opens a gap by a Peierls distortion, which needs a larger cell or less symmetry than the relaxation allows. r²SCAN+rVV10 misplaces the f levels of La, so the transitions from or to them are unreliable."]}, "run_times": {"this_property": ["r²SCAN+rVV10 single point with independent-particle optics (16 atoms, 175 k-points, 325 bands, k·p interpolation between the k-points): 90 s on 16 vCPUs (AMD EPYC)."]}}